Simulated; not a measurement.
{"formula": "CdAlAsSe", "space_group": "R3m", "property": "point defect", "of": {"defect": "Fe on Al's site"}, "method": {"name": "r²SCAN+rVV10 supercell at one k-point, searched from several starting structures in PBEsol, corrected for its size, and set against HSE06's band edges", "program": "VASP 6.6.1, with our DFT code for the band edges and the permittivity, and pydefect 0.10.1 for the correction", "known_error": "Twenty-nine levels of Ti to Cu, nearly all in tetrahedral semiconductors, were 0.2 eV from measured ones on average, but both in gaps of over 3.5 eV were 0.8 too high; formation energies were 0.5 eV off for Schottky and Frenkel pairs, nearly all in halides, and a like calculation of neutral oxygen vacancies was 0.8 eV off."}, "notes": ["Charges from +3 to −3 were calculated, in a supercell of 48 atoms whose images lie 11.0 Å apart. There, at one mean-value k-point, away from Γ, VASP relaxed 32 defect structures with PBEsol, and then, with r²SCAN+rVV10, the best at each charge that the defect held. A relaxation stops, often at its first step in the second functional, once it is predicted to gain under 4 meV more in the first or 8 meV in the second, and that gain is counted. One that runs out of steps may have up to 50 meV left. The size correction (after Kumagai and Oba) uses a static permittivity of 10.0 to 10.5 by axis.", "Where Fe has a partly filled d or f shell, its levels are less sure, since r²SCAN misplaces such a shell.", "The remaining notes are on the crystal's structure and ground state.", "The gap in r²SCAN+rVV10 is typically 20 to 30% too narrow, by our tests."], "caution": "Some of these results are doubtful; see the notes after them.", "structure": {"cell": {"a": 4.104, "c": 20.663}, "sites": [["Cd", "3a", 0, 0, 0], ["Al", "3a", 0, 0, 0.4935], ["As", "3a", 0, 0, 0.1254], ["Se", "3a", 0, 0, 0.6105]], "relaxed_in": "r²SCAN+rVV10", "starting_structure": "a calculated one, made by putting other elements into a structure from the Materials Project or the Crystallography Open Database and relaxing it with the learned potential PET-OMat"}, "values": {"host_band_gap_eV": 2.01, "stable_charges": [0, -1], "transition_levels": [{"charges": "0/-1", "above_valence_band_eV": 1.29, "below_conduction_band_eV": 0.71}], "formation_energy_with_fermi_level_at_valence_band_top_eV": {"+2": 1.75, "+1": 1.25, "0": 1.16, "-1": 2.45, "-2": 4.99}, "formation_energy_with_fermi_level_in_mid_gap_eV": 1.16, "growth_for_these_energies": {"favours_the_defect": "most", "chemical_potentials_from_elements_at_0_K_eV": {"Fe": -0.02, "Al": -0.97}, "in_equilibrium_with": ["the phases into which the crystal would decompose, in its place", "solid CdSe from the Materials Project", "solid Fe₁₄As from our own calculations", "solid FeAs₂ from the Materials Project"]}, "unpaired_electrons": {"0": 5, "-1": 4}, "capture_of_a_carrier": {"charge_before": -1, "captures": "hole", "zero_phonon_line_eV": 1.3, "relaxation_energy_eV": 0.12, "mean_phonon_energy_meV": null, "huang_rhys_factor": null, "classical_barrier_to_nonradiative_capture_eV": null, "emission_peak_if_radiative_eV": 1.17, "emission_width_at_300_K_eV": 0.19}}, "ground_state": {"method": "r²SCAN+rVV10", "program": "our DFT code", "energy_above_hull_meV_per_atom": 11, "magnetic_order": "none"}, "notes_on_the_results": {"notes": ["Aligned by the mean electrostatic potential, HSE06's valence-band top lies 0.24 eV below r²SCAN+rVV10's, and its conduction-band bottom 0.14 eV above r²SCAN+rVV10's, whose gap is 1.62 eV with the supercell's settings. Unless it is said below, a deep level stays put while those edges move, so its depth changes by that edge's shift.", "No positive state was found to be stable in the gap (though the crossing (+1/0) lies only 0.09 eV inside the valence band).", "At a charge of −1, with four unpaired electrons and 94% of the atoms' spin on one Fe, it has 1 Se at 2.42 Å and 3 As at 2.46 Å, where Al had 1 Se at 2.42 Å and 3 As at 2.48 Å. At a charge of 0, with five unpaired electrons and 86% of the atoms' spin on one Fe, it has 1 Se at 2.39 Å and 3 As at 2.46 Å, where Al had 1 Se at 2.42 Å and 3 As at 2.48 Å.", "These energies put the crystal 11 meV per atom above its competing phases of other formulas, which is within the functional's error, so it is taken as level with them, which narrows the chemical potentials' range or fixes them.", "At a charge of −1 the defect can capture a hole from the valence-band top, which frees 1.30 eV. The atoms then move, by 1.2 amu^½ Å in mass-weighted distance, and give 0.12 eV to phonons, so the emission peaks at 1.17 eV. Of that relaxation, 0.06 eV is the correction for the cell's size, mostly for the ions' polarisation beyond it. The motion and its forces are only those within the cell. They relax too little within the cell for the phonons' energy to be told from noise, but by a classical estimate the band is 0.19 eV wide at half its height at 300 K. As it came, that energy is 34 meV, for a Huang–Rhys factor of 3.6, which is only for information. The two states' parabolas cross 2.8 eV up, which is the classical barrier to capture without light. Any error in HSE06's gap passes into these energies. This isn't the light of a transition within Fe's own d or f shells, which wasn't calculated. With so little relaxation the barrier can't be told from noise either. In our tests in GaN, this method's emission peaks were 0.15 to 0.9 eV too low.", "With the Fermi level at the valence-band top, the formation energy is 2.74 eV at a charge of +3. By these runs that charge is never stable, and in a larger cell the defect may not keep it.", "At a charge of +2 and +1, where it isn't stable, the last carriers may be the band's own, which only so small a cell holds near the defect. Only the nearest neighbours are listed, so longer bonds may be left out."]}, "run_times": {"this_property": ["Our DFT code, r²SCAN single point, 2 runs (4 atoms): 6 s (108 k-points) and 7 s (400 k-points) on 4 vCPUs (Intel Xeon 6975P-C).", "Our DFT code, r²SCAN single point with band energies, 3 runs (4 atoms): from 4 s (108 k-points, bands at 3 k-points) to 10 s (108 k-points, bands at 68 k-points) on 4 vCPUs, summing to 21 s.", "Our DFT code, HSE06 single point (4 atoms, 108 k-points): 13 s on 16 vCPUs (AMD EPYC).", "Our DFT code, r²SCAN DFPT Γ-point phonons, permittivity and Born charges with their ground state (4 atoms, 196 k-points, 9×9×9 k-mesh for the density and further k-points of its own for the field's response): 78 s on 4 vCPUs (AMD EPYC).", "pydefect, finite-size charge corrections, 36 runs: 2 to 3 s each on 4 vCPUs, summing to 81 s.", "Its runs, timed or not, include those on the perfect crystal, and any on an element, but not those behind its hull of competing phases."]}}